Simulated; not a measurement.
{"formula": "CaAg2SiS4", "space_group": "I222", "property": "electronic permittivity and Born charges", "method": {"name": "HSE06 perturbation theory, with the ions held, on the structure from r²SCAN", "program": "dft", "known_error": "In our tests of HSE06 on 19 crystals without moments, the electronic permittivity was typically 2% from the measured one, and at worst 35% too low."}, "notes": ["The indices and the reflectance, at normal incidence, hold well below the gap and above the vibrations, and the polarisability is by Clausius and Mossotti's relation. A single permittivity is a mean over directions, and the single index and the reflectance follow from the mean electronic permittivity. The principal indices are listed lowest first, and the birefringence is their spread.", "Tensors have x along a and y in the plane of a and b, and a Born tensor is that of the atom at its site's listed position, with a row for each direction of the field.", "The structure's stability wasn't tested in HSE06.", "The remaining notes are on the crystal's structure and ground state.", "r²SCAN puts Cu's and Ag's filled d levels too high, so such a compound's gap is typically 0.6 to 1.1 eV too narrow, and can close."], "caution": "Some of these results are doubtful; see the notes after them.", "values": {"electronic_permittivity": 5.57, "refractive_index": 2.36, "principal_refractive_indices": [2.23, 2.399, 2.446], "birefringence": 0.216, "reflectance_below_the_gap": 0.164, "electronic_polarisability_Å3_per_formula_unit": 24.5, "electronic_permittivity_tensor": [[5.98, 0, 0], [0, 4.97, 0], [0, 0, 5.75]], "born_charges_e": [{"site": "Ag", "mean": 1.13, "tensor": [[1.37, 0, 0.07], [0, 0.6, 0], [0.2, 0, 1.43]]}, {"site": "Ca", "mean": 2.66, "tensor": [[2.32, 0, 0], [0, 3.1, 0], [0, 0, 2.55]]}, {"site": "Si", "mean": 2.82, "tensor": [[2.9, 0, 0], [0, 3.05, 0], [0, 0, 2.52]]}, {"site": "S", "mean": -1.94, "tensor": [[-1.99, -0.22, 0.53], [-0.09, -1.84, 0.3], [0.38, 0.36, -1.98]]}]}, "structure": {"cell": {"a": 6.815, "b": 7.096, "c": 7.027}, "sites": [["Ag", "4g", 0, 0.2876, 0], ["Ca", "2b", 0.5, 0, 0], ["Si", "2c", 0, 0, 0.5], ["S", "8k", 0.1801, 0.1734, 0.3242]], "relaxed_in": "r²SCAN", "starting_structure": "a calculated one, made by putting other elements into a structure from the Materials Project or the Crystallography Open Database and relaxing it with the learned potential PET-OMat"}, "ground_state": {"method": "r²SCAN", "program": "dft", "energy_above_hull_meV_per_atom": 32, "magnetic_order": "none"}, "notes_on_the_results": {"notes": ["Those differ slightly, which adds to the error of any difference between the runs, and can by itself fail a check.", "The field's k-mesh was a little too coarse. So HSE06's response is corrected by two thirds of the change that r²SCAN shows from that mesh to a converged one, since HSE06's electronic permittivity changed by about that share in our tests. Uncorrected, the mean electronic permittivity is 5.49.", "Where the gap without exact exchange is narrow or closed, as it is here, HSE06's electronic permittivity can be far off."]}, "run_times": {"this_property": ["HSE06 single point (8 atoms, 45 k-points): 35 s on 16 vCPUs (AMD EPYC).", "HSE06 DFPT permittivity and Born charges with their ground state (8 atoms, 45 k-points): 7.9 min on 16 vCPUs (AMD EPYC).", "r²SCAN DFPT permittivity and Born charges with their ground state (8 atoms, 45 k-points): 1.9 min on 4 vCPUs (Intel Xeon).", "r²SCAN DFPT permittivity and Born charges with their ground state (8 atoms, 5×5×5 k-mesh, further k-points of its own for the field's response): 29 s on 16 vCPUs (AMD EPYC).", "Together these used 2.5 vCPU-hours."]}}